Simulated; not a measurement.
{"formula": "K3Sr2PaTe6", "space_group": "C2/m", "property": "electric field gradients and quadrupole couplings", "method": {"name": "r²SCAN+rVV10", "program": "dft", "known_error": "In our tests on 74 crystals, 83 quadrupole couplings of various elements lay typically 10% from the measured ones, and within 25% four times in five, though small ones can be far off."}, "notes": ["The gradients are for atoms at rest. Vzz is the tensor's principal value of largest size. A coupling is the size of eQVzz/h, for the isotope's tabulated quadrupole moment Q (Stone, IAEA, INDC(NDS)-0833, 2021). A site's number counts its element's sites in the structure's order. The gradients are calculated with harder PAW data than usual, which can change the gradients at elements other than Pa by about a tenth.", "Spin–orbit coupling is left out, which can move the gradients at and beside Pa and Te. In our tests it moved some heavy elements' by next to nothing, and Bi's in Bi₂Se₃ by over half.", "The remaining notes are on the crystal's structure and ground state.", "Few compounds of Pa have been made, so a missing competing phase is likelier than usual.", "The gap in r²SCAN+rVV10 is typically 20 to 30% too narrow, by our tests.", "With spin–orbit coupling a gap in r²SCAN+rVV10 is usually too narrow, so it needn't be nearer the real one than the gap without."], "caution": "Some of these results are doubtful; see the notes after them.", "values": {"sites": {"K1": {"Vzz_1e21_V_per_m2": 1.24, "asymmetry": 0.96, "isotope": "39K", "quadrupole_coupling_size_MHz": 1.81, "highest_NQR_line_MHz": 1.03}, "K2": {"Vzz_1e21_V_per_m2": -0.83, "asymmetry": 0.05, "isotope": "39K", "quadrupole_coupling_size_MHz": 1.21, "highest_NQR_line_MHz": 0.603}, "Sr": {"Vzz_1e21_V_per_m2": 1.08, "asymmetry": 0.17, "isotope": "87Sr", "quadrupole_coupling_size_MHz": 7.99, "highest_NQR_line_MHz": 1.33}, "Pa": {"Vzz_1e21_V_per_m2": -1.42, "asymmetry": 0.19, "Vzz_axis": "at 25° to its shortest bond (to Te)"}, "Te1": {"Vzz_1e21_V_per_m2": 3.41, "asymmetry": 0.42}, "Te2": {"Vzz_1e21_V_per_m2": 3.79, "asymmetry": 0.36}}}, "structure": {"cell": {"a": 8.086, "b": 13.989, "c": 8.477, "beta": 108.59}, "sites": [["K", "2a", 0, 0, 0], ["K", "4g", 0, 0.3254, 0], ["Sr", "4h", 0, 0.1656, 0.5], ["Pa", "2d", 0, 0.5, 0.5], ["Te", "4i", 0.2688, 0, 0.7195], ["Te", "8j", 0.2259, 0.3463, 0.7176]], "relaxed_in": "r²SCAN+rVV10", "starting_structure": "a calculated one from the Alexandria database"}, "ground_state": {"method": "r²SCAN+rVV10", "program": "dft", "energy_above_hull_meV_per_atom": 0, "magnetic_order": "none"}, "notes_on_the_results": {"notes": ["Where the asymmetry is near 1, Vzz's sign and axis say little."]}, "run_times": {"this_property": ["r²SCAN+rVV10 single point with electric field gradients (12 atoms, 100 k-points, 800 eV cutoff): 39 s on 16 vCPUs (AMD EPYC)."]}}